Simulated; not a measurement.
{"formula": "Sb3NS3", "space_group": "P6_3/m", "property": "Bader charges", "method": {"name": "r²SCAN+rVV10, with Bader's analysis of the density", "program": "our DFT code", "known_error": "In our tests on over 100 crystals, our DFT code's and VASP's mean charges of an element differed by 0.01 e in the median, and by about 0.3 e at most, in perchlorates, where our DFT code's match a calculation with all the electrons."}, "notes": ["A Bader charge is not an oxidation state: in a salt it's usually smaller, and in an alloy it also counts how the atoms share the space.", "Our own script averages the atoms' charges, and gives any maximum of the density on a bond between two like atoms of a non-metal or metalloid to those atoms.", "The values leave out spin–orbit coupling.", "The remaining notes are on the crystal's structure and ground state.", "Without spin–orbit coupling, a narrow gap in r²SCAN+rVV10 of a compound of Sb, Te, Hg or Tl can be too wide as well as too narrow."], "structure": {"cell": {"a": 8.524, "c": 5.542}, "sites": [["Sb", "6h", 0.1032, 0.4194, 0.25], ["N", "2c", "1/3", "2/3", 0.25], ["S", "6h", 0.3928, 0.334, 0.25]], "relaxed_in": "r²SCAN+rVV10", "starting_structure": "a calculated one from the Alexandria database"}, "values": {"mean_charges_e": {"Sb": 1.43, "N": -1.54, "S": -0.91}, "mean_basin_volumes_Å3": {"Sb": 22.3, "N": 15.3, "S": 28.1}}, "ground_state": {"method": "r²SCAN+rVV10", "program": "our DFT code", "energy_above_hull_meV_per_atom": 103, "magnetic_order": "none"}, "notes_on_the_results": {"notes": ["The basins leave out 5% of the cell, where the density is under 0.001 electrons per bohr³."]}, "run_times": {"this_property": ["Our DFT code, r²SCAN+rVV10 single point with Bader charges (14 atoms, 175 k-points): 26 s on 4 vCPUs (AMD EPYC)."]}}